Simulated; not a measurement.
{"material": "amorphous SiO₂/largely crystalline HfO₂ with an oxide layer of Na", "family": "dipole layers between amorphous silica and largely crystalline hafnia", "design": {"dopant": "Na", "codopant": null, "share": 50}, "added_cations_1e14_per_cm2": {"Na": 7.26}, "method": "Learned potentials made this structure. NEP89 quenched the two films, and PET-MAD relaxed them, and then, with every mass set to 25 u, melted the middle of the stack at 5000 K, held it at 3200 K for 4.5 ps, cooled it to 1400 K in 9 ps and then to 100 K, and relaxed it. r²SCAN at 500 eV (PAW, Γ point, dipole correction) then relaxed it for up to 12 steps, towards 0.12 eV/Å. Atoms tagged 0 stayed where the potentials put them, and those tagged 2 moved as one body. The undoped stacks' and crystalline oxides' values were calculated beforehand in the DFT code, with the same PAW files. A threshold shift is the vacuum step of a blank, which is the same stack with a layer of HfO₂, less this stack's.", "check_against_measurements": "This method missed its check: for six elements, differences between mean shifts were 0.32 V off, where 0.25 was allowed and predicting no change gives 0.44. That supports a large change's direction, and not its size. The other quantities are unchecked. No measured shift was compared for Na.", "limits": "There is no silicon channel, gate metal or fixed charge, and the layer was put at the interface by hand. The potentials have no explicit long-range electrostatics. PET-MAD's energies favour large dipoles more than r²SCAN's do, so it probably exaggerates differences between layers. The slab's free faces can set its gap. The melt's height is fixed by an assumed volume for each oxide, which the added thickness mostly repeats.", "note": "This is one small glass. Its step scatters from glass to glass by 0.6 to 1.2 V, depending on the layer, so only the mean of many is a prediction. A state's shares are as the DFT code divides it among the atoms, and another division would give other shares.", "zero_of_the_shifts": "The blank only adds HfO₂ to HfO₂, which should shift nothing, yet its vacuum step lies 0.26 ± 0.05 V from that of the stack with no layer, for an unknown cause. So the zero of these shifts is unsure by about that much, and those from the blank were mostly more negative than the measured ones.", "threshold_shift_of_all_cells_V": {"mean": -1.595, "standard_error": 0.097, "cells": 127, "mean_from_the_stack_with_no_layer": -1.33}, "r2SCAN": {"vacuum_step_hafnia_less_silica_eV": -1.46, "slab_gap_eV": 3.394, "highest_filled_state_shares": {"O": 0.94, "Si": 0.05, "Hf": 0.0, "Na": 0.01}, "lowest_empty_state_shares": {"O": 0.4, "Si": 0.0, "Hf": 0.56, "Na": 0.03}, "threshold_shift_V": -0.148, "largest_force_left_eV_per_angstrom": 0.07, "dopants": {"Na": {"effective_coordination_number": 3.86, "oxygen_bond_angstrom": 2.363, "share_of_its_oxygens_on_Si": 0.76, "share_of_its_oxygens_on_Hf": 0.36}}, "Si_O_Si_bridges": 42, "oxygens_on_one_Si": 12, "O_O_bonds": 0}, "structure_from_the_learned_potentials": {"cell_angstrom": [10.5, 10.5, 28.0], "elements": "O O O Si O Si O Si O O O Si Si O Si O Si O O Si O O O Si Si O O O Si Si O Si O Si O Si O Si O Si O O Si O Si O O O O Si O O O O O O O O O O Si O Si O Si O O O O O Si O Hf Hf O Hf O O O O O O Hf O Hf Hf O Hf O Hf O O O O O Hf Hf Hf O O Hf O Hf O O O O Hf Hf O O O Hf O O O Hf O O Hf O O O Hf O O O O O O Hf O Hf O O O Hf O O Hf O O Hf O O Na O Na Na O Na Na O Na Na Na", "tags": "111010011010001111101001000000111001010101100100101101010011110010001110222112122122121111221112111212121121212122121122212221212111212212121221111111111111", "positions_angstrom": [[2.914, 5.728, 10.004], [1.366, 9.696, 12.354], [4.567, 0.854, 9.852], [3.048, 6.274, 8.446], [6.104, 8.764, 12.877], [3.704, 4.766, 5.98], [3.866, 1.414, 7.491], [2.823, 10.393, 12.709], [4.175, 5.265, 16.638], [5.513, 8.206, 5.366], [8.473, 6.318, 13.643], [8.765, 9.824, 6.298], [5.03, 0.634, 8.307], [2.208, 0.648, 5.542], [2.757, 5.535, 15.732], [3.856, 9.411, 11.874], [5.621, 7.206, 9.02], [9.404, 0.324, 12.062], [8.345, 1.499, 9.891], [8.962, 6.721, 6.489], [4.394, 6.955, 11.824], [8.94, 5.704, 7.769], [10.147, 10.12, 5.454], [4.334, 5.556, 10.89], [7.987, 1.631, 8.285], [7.657, 6.452, 5.519], [0.04, 3.918, 8.926], [5.44, 9.821, 7.416], [5.764, 9.775, 5.809], [8.961, 4.293, 8.566], [9.844, 8.212, 12.441], [5.108, 8.426, 11.654], [0.29, 1.346, 8.839], [3.611, 1.467, 5.89], [2.461, 5.691, 5.377], [6.517, 8.978, 14.47], [8.666, 0.412, 7.488], [9.013, 1.798, 11.357], [1.766, 6.825, 7.624], [0.836, 10.344, 9.043], [6.324, 6.992, 7.563], [8.155, 4.396, 9.909], [3.057, 1.264, 10.324], [6.371, 1.542, 8.358], [6.106, 6.777, 5.957], [8.084, 2.562, 12.382], [8.414, 3.063, 7.636], [5.112, 5.533, 5.554], [2.262, 10.467, 9.771], [1.471, 6.856, 6.015], [5.918, 8.358, 10.199], [1.774, 2.046, 17.196], [4.819, 0.511, 5.214], [4.597, 4.342, 11.826], [8.879, 8.308, 6.894], [5.574, 5.784, 9.812], [3.632, 4.993, 7.601], [3.628, 3.132, 5.568], [3.034, 6.363, 14.429], [10.485, 2.532, 11.145], [10.375, 9.568, 11.722], [10.455, 9.435, 10.081], [1.202, 9.896, 5.96], [1.726, 8.403, 5.481], [9.184, 7.713, 13.893], [1.096, 9.805, 7.565], [4.09, 7.516, 8.644], [7.354, 10.024, 5.482], [2.977, 1.324, 11.934], [2.324, 2.626, 9.799], [0.691, 2.681, 9.68], [10.402, 6.494, 5.748], [4.114, 9.265, 22.352], [9.37, 9.26, 22.364], [5.26, 0.512, 22.786], [3.1, 9.178, 18.624], [4.257, 0.465, 18.772], [0.334, 2.26, 20.968], [9.775, 2.178, 17.015], [5.586, 5.764, 20.967], [5.256, 4.015, 22.782], [4.498, 9.209, 17.081], [4.11, 5.761, 22.352], [8.116, 2.26, 20.781], [5.729, 0.442, 17.211], [1.452, 0.512, 21.25], [6.934, 3.972, 19.131], [0.268, 7.645, 17.01], [7.018, 9.215, 17.25], [8.4, 5.718, 18.64], [0.337, 9.262, 20.969], [8.112, 5.764, 20.781], [5.884, 7.69, 15.255], [1.8, 4.221, 15.734], [9.7, 9.45, 17.067], [1.446, 7.511, 21.246], [5.657, 3.911, 17.526], [3.176, 2.162, 18.636], [9.483, 7.488, 18.637], [2.82, 0.517, 22.725], [0.446, 0.478, 17.594], [0.014, 7.506, 22.78], [3.025, 5.812, 18.688], [5.256, 7.512, 22.783], [6.895, 5.647, 17.148], [6.949, 0.55, 19.003], [8.074, 0.512, 22.743], [5.843, 7.583, 17.322], [4.111, 2.261, 22.354], [9.514, 0.549, 19.019], [2.859, 5.758, 20.763], [4.317, 7.334, 18.687], [1.448, 4.01, 21.247], [2.865, 9.273, 20.765], [3.003, 0.052, 14.253], [5.592, 9.265, 20.973], [8.324, 2.24, 18.632], [10.363, 7.636, 15.048], [2.817, 4.013, 22.721], [9.368, 2.258, 22.364], [0.331, 5.759, 20.964], [1.763, 7.494, 19.151], [8.071, 7.513, 22.738], [6.702, 4.013, 21.263], [0.013, 4.009, 22.782], [1.75, 0.439, 19.159], [2.864, 2.26, 20.764], [9.452, 3.95, 18.855], [2.817, 7.514, 22.715], [4.51, 2.24, 16.979], [8.389, 9.273, 18.685], [1.707, 9.28, 17.132], [9.366, 5.758, 22.363], [2.027, 6.447, 16.924], [8.07, 4.011, 22.737], [8.12, 9.27, 20.782], [0.459, 3.824, 17.332], [0.018, 0.509, 22.785], [9.879, 5.59, 17.01], [6.706, 0.513, 21.267], [6.136, 10.43, 15.125], [5.59, 2.262, 20.974], [6.701, 7.513, 21.264], [4.22, 3.999, 18.919], [1.667, 4.111, 18.944], [2.014, 7.222, 12.587], [7.012, 7.463, 19.1], [8.011, 0.956, 14.024], [8.733, 4.864, 11.939], [6.996, 2.356, 17.065], [5.184, 5.92, 13.709], [2.952, 2.115, 15.128], [8.157, 8.918, 14.384], [3.23, 8.652, 15.287], [8.349, 5.136, 15.386], [6.365, 3.272, 10.725]]}, "structure_after_r2SCAN": {"cell_angstrom": [10.5, 10.5, 28.0], "elements": "O O O Si O Si O Si O O O Si Si O Si O Si O O Si O O O Si Si O O O Si Si O Si O Si O Si O Si O Si O O Si O Si O O O O Si O O O O O O O O O O Si O Si O Si O O O O O Si O Hf Hf O Hf O O O O O O Hf O Hf Hf O Hf O Hf O O O O O Hf Hf Hf O O Hf O Hf O O O O Hf Hf O O O Hf O O O Hf O O Hf O O O Hf O O O O O O Hf O Hf O O O Hf O O Hf O O Hf O O Na O Na Na O Na Na O Na Na Na", "tags": "111010011010001111101001000000111001010101100100101101010011110010001110222112122122121111221112111212121121212122121122212221212111212212121221111111111111", "positions_angstrom": [[2.892, 5.694, 9.993], [1.382, 9.42, 12.199], [4.559, 0.857, 9.855], [3.048, 6.274, 8.446], [6.237, 8.561, 12.694], [3.704, 4.766, 5.98], [3.866, 1.414, 7.491], [2.853, 10.041, 12.591], [4.253, 4.537, 16.18], [5.513, 8.206, 5.366], [8.486, 5.968, 13.354], [8.765, 9.824, 6.298], [5.03, 0.634, 8.307], [2.208, 0.648, 5.542], [2.82, 4.88, 15.336], [3.902, 9.161, 11.684], [5.616, 7.111, 8.984], [9.469, 0.148, 12.004], [8.329, 1.438, 9.898], [8.962, 6.721, 6.489], [4.529, 6.719, 11.768], [8.94, 5.704, 7.769], [10.147, 10.12, 5.454], [4.356, 5.374, 10.779], [7.987, 1.631, 8.285], [7.657, 6.452, 5.519], [0.04, 3.918, 8.926], [5.44, 9.821, 7.416], [5.764, 9.775, 5.809], [8.961, 4.293, 8.566], [9.844, 7.953, 12.206], [5.185, 8.205, 11.552], [0.287, 1.34, 8.856], [3.611, 1.467, 5.89], [2.461, 5.691, 5.377], [6.648, 8.533, 14.272], [8.666, 0.412, 7.488], [9.017, 1.633, 11.373], [1.766, 6.825, 7.624], [0.836, 10.332, 9.029], [6.324, 6.992, 7.563], [8.122, 4.348, 9.887], [3.055, 1.215, 10.384], [6.371, 1.542, 8.358], [6.106, 6.777, 5.957], [8.112, 2.354, 12.454], [8.414, 3.063, 7.636], [5.112, 5.533, 5.554], [2.253, 10.454, 9.768], [1.471, 6.856, 6.015], [6.013, 8.208, 10.129], [1.857, 1.385, 16.808], [4.819, 0.511, 5.214], [4.584, 4.083, 11.617], [8.879, 8.308, 6.894], [5.527, 5.636, 9.656], [3.632, 4.993, 7.601], [3.628, 3.132, 5.568], [3.065, 5.784, 14.078], [10.421, 2.496, 11.155], [10.379, 9.354, 11.597], [10.437, 9.349, 9.961], [1.202, 9.896, 5.96], [1.726, 8.403, 5.481], [9.259, 7.316, 13.634], [1.096, 9.805, 7.565], [4.09, 7.516, 8.644], [7.354, 10.024, 5.482], [2.994, 1.075, 11.998], [2.293, 2.594, 9.937], [0.67, 2.667, 9.706], [10.402, 6.494, 5.748], [4.224, 8.564, 21.97], [9.481, 8.559, 21.982], [5.371, -0.189, 22.404], [3.192, 8.502, 18.257], [4.324, -0.186, 18.454], [0.444, 1.559, 20.585], [9.852, 1.492, 16.603], [5.696, 5.063, 20.585], [5.367, 3.314, 22.399], [4.607, 8.551, 16.774], [4.22, 5.06, 21.969], [8.227, 1.559, 20.399], [5.806, -0.187, 16.942], [1.562, -0.189, 20.867], [7.05, 3.304, 18.741], [0.379, 6.962, 16.655], [7.124, 8.56, 16.92], [8.497, 5.03, 18.235], [0.447, 8.561, 20.587], [8.222, 5.063, 20.398], [5.985, 7.182, 14.915], [1.839, 3.583, 15.314], [9.811, 8.752, 16.721], [1.556, 6.81, 20.863], [5.752, 3.255, 17.14], [3.252, 1.521, 18.255], [9.587, 6.789, 18.27], [2.93, -0.184, 22.342], [0.552, -0.206, 17.196], [0.124, 6.805, 22.397], [3.12, 5.123, 18.31], [5.366, 6.811, 22.4], [6.984, 4.987, 16.733], [7.064, -0.118, 18.67], [8.185, -0.189, 22.36], [5.953, 6.933, 16.97], [4.221, 1.56, 21.972], [9.626, -0.12, 18.626], [2.97, 5.057, 20.38], [4.42, 6.62, 18.297], [1.558, 3.309, 20.864], [2.975, 8.572, 20.382], [3.051, -0.489, 14.137], [5.702, 8.564, 20.59], [8.434, 1.563, 18.249], [10.509, 7.088, 14.685], [2.927, 3.312, 22.338], [9.478, 1.557, 21.982], [0.442, 5.058, 20.582], [1.861, 6.802, 18.777], [8.181, 6.812, 22.355], [6.812, 3.312, 20.881], [0.124, 3.308, 22.399], [1.833, -0.243, 18.769], [2.974, 1.559, 20.381], [9.571, 3.265, 18.459], [2.928, 6.813, 22.332], [4.594, 1.586, 16.65], [8.515, 8.587, 18.318], [1.815, 8.586, 16.768], [9.476, 5.057, 21.981], [2.123, 5.757, 16.567], [8.18, 3.31, 22.355], [8.23, 8.569, 20.399], [0.543, 3.134, 16.925], [0.128, -0.192, 22.402], [9.954, 4.916, 16.602], [6.816, -0.188, 20.884], [6.218, 9.953, 14.938], [5.701, 1.561, 20.591], [6.811, 6.812, 20.882], [4.339, 3.353, 18.55], [1.778, 3.404, 18.542], [2.023, 6.783, 12.297], [7.123, 6.764, 18.722], [8.033, 0.664, 14.052], [9.023, 4.554, 11.79], [7.087, 1.686, 16.706], [5.282, 5.433, 13.512], [3.068, 1.626, 14.776], [8.285, 8.504, 14.241], [3.336, 8.014, 14.962], [8.459, 4.505, 14.912], [6.415, 3.082, 10.663]]}, "run_times": ["melt and quench of 2 cells with the learned potential PET-MAD, 64 runs (156 atoms): 2,113 to 5,849 s each on 4 vCPUs (AMD EPYC, Intel Xeon).", "r²SCAN relaxation, 127 runs (156 atoms): 108 to 734 s each on 16 vCPUs (AMD EPYC, Intel Xeon).", "HSE06 single point, 4 runs (156 atoms): 373 to 751 s each on 16 vCPUs (AMD EPYC, Intel Xeon)."]}